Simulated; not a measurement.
{"formula": "TiGe2O6", "space_group": "C2/c", "property": "orbital make-up of the electronic states", "method": {"name": "r²SCAN, with Löwdin's projections of the states", "program": "our DFT code", "known_error": "In our tests on 61 crystals, our DFT code and VASP agreed within 0.05 eV on a centre and 1 point on a share nine times in ten, but another choice of orbitals often changes a share by 10 to 60% of itself, and typically moves a centre by 0.1 eV, or by 0.3 for an early metal's d and 0.7 for a metal's p."}, "notes": ["Our DFT code projects the states on free atoms' orbitals, made orthogonal by Löwdin's method, and our own script averages over energy, so counts and shares are approximate.", "A shell's centre is the mean energy of the middle 80% of its filled states, over all its element's atoms, and its marks are the means around their 10% and 90% points. Its count includes its share of the bonds, so a formally empty shell has one too.", "What a shell has below the lowest energy that is counted, as in the 2s bands of N, O and F, is left out, so its count can be short.", "Energies are from the valence-band top, and states are counted down to −12 eV, or −17 for Ge 4s. A shell may have gaps between its marks, so its centre is a mean and needn't be a level. Weight in a distant band can pull a mark far out, and the centre too.", "The shares of the highest filled and the lowest empty state are means over any states that are degenerate with them. Those within 0.3 eV can differ, since a flatter band nearby can outweigh that state.", "The rest of the states lies in shells that aren't named, such as most elements' outer s, or in no orbital, as between the atoms. Most metals' empty p shells aren't projected on, so their neighbours' counts and shares take in part of that weight.", "The remaining notes are on the crystal's structure and ground state.", "In a wide-gap oxide of Ti, V, Nb, Ta, Mo or W, the gap in r²SCAN is typically 0 to 15% below the measured edge of absorption, by our tests."], "values": {"filled_shells": {"Ti 3d": {"electrons_per_atom": 1.9, "centre_eV": -2.89, "lower_mark_eV": -5.1, "upper_mark_eV": -1.0}, "Ge 4s": {"electrons_per_atom": 0.5, "centre_eV": -7.11, "lower_mark_eV": -8.2, "upper_mark_eV": -4.9}, "Ge 4p": {"electrons_per_atom": 0.9, "centre_eV": -3.91, "lower_mark_eV": -5.4, "upper_mark_eV": -1.7}, "O 2p": {"electrons_per_atom": 5.0, "centre_eV": -2.13, "lower_mark_eV": -5.3, "upper_mark_eV": -0.4}}, "shares_within_0.3_eV_of_the_valence_band_top_percent": {"O 2p": 97, "Ti 3d": 1, "the rest": 1}, "shares_within_0.3_eV_of_the_conduction_band_bottom_percent": {"Ti 3d": 81, "O 2p": 11, "Ge 4s": 3, "Ge 4p": 2, "the rest": 3}, "shares_of_the_highest_filled_state_percent": {"O 2p": 98, "Ti 3d": 1, "the rest": 1}, "shares_of_the_lowest_empty_state_percent": {"Ti 3d": 71, "Ge 4s": 13, "O 2p": 8, "Ge 4p": 2, "the rest": 7}}, "structure": {"cell": {"a": 9.968, "b": 8.891, "c": 5.554, "beta": 109.84}, "sites": [["Ti", "4e", 0, 0.1019, 0.25], ["Ge", "8f", 0.2049, 0.4139, 0.2571], ["O", "8f", 0.1076, 0.0681, 0.6252], ["O", "8f", 0.1345, 0.4768, 0.9442], ["O", "8f", 0.1418, 0.23, 0.2447]], "relaxed_in": "r²SCAN", "starting_structure": "a calculated one from the Materials Project"}, "ground_state": {"method": "r²SCAN", "program": "our DFT code", "energy_above_hull_meV_per_atom": 51, "magnetic_order": "none"}, "notes_on_the_results": {"notes": ["The remaining notes are on the crystal's structure and ground state.", "The crystal's relaxation began in space group P2_1/c with 36 atoms in the primitive cell, and ended within 0.03 Å of the higher symmetry of space group C2/c."]}, "run_times": {"this_property": ["Our DFT code, r²SCAN single point with density of states (18 atoms, 80 k-points, 891-point k-mesh for the density of states): 33 s on 16 vCPUs (AMD EPYC)."]}}